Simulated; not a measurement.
{"formula": "Ni2Al2Se5", "space_group": "P-3m1", "property": "relaxed structure and formation energy", "method": {"name": "r²SCAN+rVV10", "program": "dft", "known_error": "On layered crystals in our tests, it missed measured formation enthalpies by 0.08 eV per atom and volumes by 1.9% on average. Its competing phases and elements may have used any of our builds. Put on one zero, their energies agreed within 0.13 meV per atom in nine of ten, but about one magnetic run in fifty ended in another state."}, "notes": ["A learned potential took the relaxation's first steps, and DFT finished it. No distortion of lower symmetry was looked for, except any that an order of spins or orbitals brings, so the crystal may be unstable against one.", "The hull is built from a list of measured and predicted phases of these elements, in the same method. Most of those were relaxed by a learned potential and then loosely by DFT, which in a few left the potential's cell as it was.", "In our tests the cohesive energies of 22 transition metals missed by 0.4 eV per atom on average, and a compound carries its elements' errors in proportion.", "A label such as Se1 counts that element's sites, in the structure's order.", "The formation energy is relative to ferromagnetic fcc Ni, fcc Al and trigonal Se.", "Our list of phases has no other structure of this formula, so none was compared.", "r²SCAN's large moments can open a gap in a chalcogenide or pnictide of Fe, Co or Ni that is really a metal, as FeSe is, though a real gap may also be over twice as wide.", "r²SCAN+rVV10 can choose the wrong magnetic order, or give one to a crystal that really has none."], "values": {"formation_energy_eV_per_atom": -0.69, "energy_above_hull_meV_per_atom": 23, "cohesive_energy_eV_per_atom": 4.11, "band_gap_eV": 0.66, "gap_is_direct": false, "least_direct_gap_eV": 1.18, "density_g_per_cm3": 4.99, "volume_Å3_per_atom": 20.95, "magnetic_order": "antiferromagnetic", "kind_of_order_is_decided_in_this_method": true, "net_moment_μB_per_formula_unit": 0.0, "dimensions_of_bonding": 2, "is_polar": false, "nearest_neighbours_Å": {"Al–Se": 2.31, "Ni–Se": 2.47}, "neighbours": {"Ni": "6 Se (3 at 2.47 and 3 at 2.61 Å) [NiSe₆ octahedron, angles 85 to 99°]", "Al": "4 Se (1 at 2.31 and 3 at 2.43 Å) [AlSe₄ tetrahedron, angles 101 to 117°]", "Se1": "6 Ni at 2.61 Å", "Se2": "3 Al at 2.43 Å", "Se3": "1 Al at 2.31 Å and 3 Ni at 2.47 Å"}, "shortest_distances_of_other_pairs_Å": {"Ni–Ni": 3.64, "Al–Al": 3.74}, "lowest_mixture_of_other_formulas": [{"formula": "Al2Se3", "space_group": "Pnma", "share_of_atoms": 0.556, "formation_energy_eV_per_atom": -0.996, "structure_is_by_analogy": true}, {"formula": "NiSe", "space_group": "P6_3/mmc", "share_of_atoms": 0.444, "formation_energy_eV_per_atom": -0.36, "structure_is_from": "the Materials Project"}], "energy_above_that_mixture_meV_per_atom": 23}, "structure": {"cell": {"a": 3.743, "c": 15.539}, "sites": [["Ni", "2d", "1/3", "2/3", 0.0943], ["Al", "2d", "1/3", "2/3", 0.6805], ["Se", "1a", 0, 0, 0], ["Se", "2d", "1/3", "2/3", 0.3914], ["Se", "2d", "1/3", "2/3", 0.8292]], "relaxed_in": "r²SCAN+rVV10", "before_relaxation": {"source": "a calculated one from the Alexandria database", "space_group": "P-3m1", "cell": {"a": 3.738, "c": 16.231}, "sites": [["Ni", "2d", "1/3", "2/3", 0.0924], ["Al", "2d", "1/3", "2/3", 0.697], ["Se", "1a", 0, 0, 0], ["Se", "2d", "1/3", "2/3", 0.3746], ["Se", "2d", "1/3", "2/3", 0.8434]]}}, "notes_on_the_results": {"notes": ["Through its 6 Se, Ni shares edges with 9 Ni, and corners with 3 Ni (Ni–Se–Ni 180°) and 3 Al. Through its 4 Se, Al shares corners with 3 Ni and 6 Al (Al–Se–Al 101°).", "The strongest bonds, judged by their lengths, form layers, and the shortest contact between those is Se–Se at 4.01 Å.", "The Al₂Se₃ in the mixture lies 5 meV per atom below a measured form, which is in space group Cc (COD 2310488).", "The band gap is indirect, from A to a point near k = (0.29, 0.29, 0). The least direct gap lies at a point near k = (0, 0.21, 0.5). Here k is in the reciprocal axes of the conventional cell."]}, "run_times": {"relaxation_and_ground_state": ["The learned potential PET-OMat, first guess at the structure, which DFT may not use (9 atoms): 11 s on 4 vCPUs (AMD EPYC).", "r²SCAN+rVV10 single point, 7 runs (9 atoms): from 9 s (225 k-points, light settings) to 23 s (225 k-points, spin-polarised, light settings) on 4 vCPUs (AMD EPYC), summing to 1.9 min.", "r²SCAN+rVV10 single point, 15 runs (spin-polarised, light settings): from 7 s (9 atoms, 288 k-points) to 40 s (36 atoms, 72 k-points) on 16 vCPUs, summing to 3.6 min.", "r²SCAN+rVV10 relaxation, 8 runs: from 13 s (9 atoms, 300 k-points, 6 steps) to 36 s (9 atoms, 676 k-points, spin-polarised, 6 steps) on 16 vCPUs (AMD EPYC), summing to 2.8 min.", "r²SCAN+rVV10 relaxation, 2 runs (9 atoms, spin-polarised): 97 s (300 k-points, 2 steps) and 6.2 min (144 k-points, 10 steps) on 16 vCPUs (AMD EPYC).", "r²SCAN+rVV10 single point (9 atoms, 300 k-points, spin-polarised): 1.7 min on 16 vCPUs (Intel Xeon).", "r²SCAN+rVV10 single point with band energies, 2 runs (9 atoms, 300 k-points, spin-polarised): 17 s (bands at 30 k-points) and 23 s (bands at 97 k-points) on 16 vCPUs (AMD EPYC).", "Together these used 4.5 vCPU-hours."]}}